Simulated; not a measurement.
{"formula": "Ba2SrRhO6", "space_group": "Fm-3m", "property": "Bader charges", "method": {"name": "r²SCAN, with Bader's analysis of the density", "program": "our DFT code", "known_error": "In our tests on over 100 crystals, our DFT code's and VASP's mean charges of an element differed by 0.01 e in the median, and by about 0.3 e at most, in perchlorates, where our DFT code's match a calculation with all the electrons."}, "notes": ["A Bader charge is not an oxidation state: in a salt it's usually smaller, and in an alloy it also counts how the atoms share the space.", "Our own script averages the atoms' charges, and gives any maximum of the density on a bond between two like atoms of a non-metal or metalloid to those atoms.", "The remaining notes are on the crystal's structure and ground state.", "r²SCAN can choose the wrong magnetic order, or give one to a crystal that really has none."], "caution": "The crystal's structure or ground state is in some doubt; see the notes after the results.", "values": {"mean_charges_e": {"Ba": 1.61, "Sr": 1.56, "Rh": 2.05, "O": -1.14}, "mean_basin_volumes_Å3": {"Ba": 24.2, "Sr": 14.6, "Rh": 9.3, "O": 14.0}}, "structure": {"cell": {"a": 8.545}, "sites": [["Ba", "8c", 0.25, 0.25, 0.25], ["Sr", "4a", 0, 0, 0], ["Rh", "4b", 0.5, 0.5, 0.5], ["O", "24e", 0.2759, 0, 0]], "relaxed_in": "r²SCAN", "starting_structure": "a calculated one from the Alexandria database"}, "ground_state": {"method": "r²SCAN", "program": "our DFT code", "energy_above_hull_meV_per_atom": 10, "magnetic_order": "antiferromagnetic"}, "notes_on_the_results": {"notes": ["The remaining notes are on the crystal's structure and ground state.", "The crystal lies 10 meV per atom above another structure of this formula, one from Alexandria in space group P2_1/c.", "Without a U, the gap in r²SCAN of a compound with moments on an open d shell can be several times too narrow.", "The ground state leaves out spin–orbit coupling, which is strong on Rh, and can change or remove the moments, and with them the order and any gap."]}, "run_times": {"this_property": ["Our DFT code, r²SCAN single point with Bader charges (20 atoms, 108 k-points, spin-polarised): 60 s on 4 vCPUs (AMD EPYC)."]}}